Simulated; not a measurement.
{"material": "amorphous SiO₂/largely crystalline HfO₂ with an oxide layer of 50% Gd and 50% Tm", "family": "dipole layers between amorphous silica and largely crystalline hafnia", "design": {"dopant": "Tm", "codopant": "Gd", "share": 50}, "added_cations_1e14_per_cm2": {"Gd": 3.63, "Tm": 3.63}, "method": "Learned potentials made this structure. NEP89 quenched the two films, and PET-MAD relaxed them, and then, with every mass set to 25 u, melted the middle of the stack at 5000 K, held it at 3200 K for 4.5 ps, cooled it to 1400 K in 9 ps and then to 100 K, and relaxed it. r²SCAN in VASP at 420 eV (PAW, Γ point, dipole correction) then relaxed it for up to 12 steps, towards 0.12 eV/Å. Atoms tagged 0 stayed where the potentials put them, and those tagged 2 moved as one body. A threshold shift is the vacuum step of a blank, which is the same stack with a layer of HfO₂, less this stack's. The learned potential is poor for open 4f shells, so it melted Y in place of Gd, and only the DFT relaxation tells the two apart. There Gd is trivalent, with its 4f electrons held in the core, so their levels are left out of the gap. The learned potential is poor for open 4f shells, so it melted Lu in place of Tm, and only the DFT relaxation tells the two apart. There Tm is trivalent, with its 4f electrons held in the core, so their levels are left out of the gap. Our DFT code has no PAW file of Eu, Gd or Yb with 4f in the core, so VASP calculated these cells. The undoped ones are our DFT code's.", "check_against_measurements": "This method missed its check: for six elements, differences between mean shifts were 0.32 V off, where 0.25 was allowed and predicting no change gives 0.44. That supports a large change's direction, and not its size. The other quantities are unchecked. Measured with Gd alone, in other stacks: about −0.35 V from a cap of unknown dose, though +0.11 V without the gate's silicon overlayer (Caraveo-Frescas et al., Applied Physics Letters, 2012). No measured shift was compared for Tm.", "limits": "There is no silicon channel, gate metal or fixed charge, and the layer was put at the interface by hand. The potentials have no explicit long-range electrostatics. PET-MAD's energies favour large dipoles more than r²SCAN's do, so it probably exaggerates differences between layers. The slab's free faces can set its gap. The melt's height is fixed by an assumed volume for each oxide, which the added thickness mostly repeats.", "note": "This is one small glass. Its step scatters from glass to glass by 0.6 to 1.2 V, depending on the layer, so only the mean of many is a prediction. A state's shares are of its weight inside VASP's PAW spheres, and another division would give other shares.", "caution": "Some of these results are doubtful; see the notes after them.", "zero_of_the_shifts": "The blank only adds HfO₂ to HfO₂, which should shift nothing, yet its vacuum step lies 0.26 ± 0.05 V from that of the stack with no layer, for an unknown cause. So the zero of these shifts is unsure by about that much, and those from the blank were mostly more negative than the measured ones.", "threshold_shift_of_all_cells_V": {"mean": -0.281, "standard_error": 0.082, "cells": 128, "mean_from_the_stack_with_no_layer": -0.016}, "r2SCAN": {"vacuum_step_hafnia_less_silica_eV": -2.827, "slab_gap_eV": 3.065, "highest_filled_state_shares": {"O": 0.94, "Si": 0.01, "Hf": 0.0, "Tm": 0.0, "Gd": 0.05}, "lowest_empty_state_shares": {"O": 0.15, "Si": 0.0, "Hf": 0.85, "Tm": 0.0, "Gd": 0.0}, "threshold_shift_V": 1.405, "largest_force_left_eV_per_angstrom": 0.196, "dopants": {"Gd": {"effective_coordination_number": 4.71, "oxygen_bond_angstrom": 2.275, "share_of_its_oxygens_on_Si": 0.68, "share_of_its_oxygens_on_Hf": 0.37}, "Tm": {"effective_coordination_number": 4.95, "oxygen_bond_angstrom": 2.213, "share_of_its_oxygens_on_Si": 0.5, "share_of_its_oxygens_on_Hf": 0.38}}, "Si_O_Si_bridges": 39, "oxygens_on_one_Si": 18, "O_O_bonds": 0}, "structure_from_the_learned_potentials": {"cell_angstrom": [10.5, 10.5, 29.0], "elements": "O O Si O O O O O O Si Si O Si Si Si O O O Si O O O Si O O O Si Si O O Si O O O Si O Si O O Si O O O O O Si O Si O Si Si O O Si Si Si O O O O O Si O O O O Si Si O O O O Hf Hf O Hf O O Hf O Hf O O Hf Hf O Hf O Hf O O O O O O Hf O O O O O Hf O Hf O O Hf Hf O O Hf O O O O O O O O O Hf O O O O Hf O O Hf Hf Hf O O Hf O Hf Hf O O O O O Hf O Tm O O Gd O O O O Gd O O O Tm O O O Tm Gd Gd Tm", "tags": "10000100011111010100010000011110100100011101110110011100100100010010101011121212111122212122221111112211112121212221212212112212111122222222112211111111111111111111", "positions_angstrom": [[5.138, 4.577, 10.007], [2.27, 1.735, 8.307], [4.449, 5.534, 6.11], [8.019, 7.15, 5.117], [8.524, 3.012, 6.341], [9.978, 5.408, 10.303], [5.318, 6.712, 5.369], [0.569, 9.319, 8.557], [6.514, 10.289, 7.607], [2.137, 2.411, 9.81], [1.425, 9.619, 16.855], [5.579, 8.76, 9.467], [0.182, 1.948, 12.193], [1.429, 6.435, 15.483], [6.81, 8.898, 8.425], [2.857, 6.814, 16.287], [5.598, 1.404, 5.744], [8.319, 9.031, 9.057], [6.651, 0.181, 6.009], [6.735, 7.722, 7.315], [9.37, 0.597, 7.761], [5.506, 2.36, 14.421], [8.494, 4.187, 7.454], [1.124, 5.967, 8.233], [9.398, 8.479, 6.808], [2.342, 7.92, 7.086], [1.857, 1.486, 6.719], [9.67, 4.852, 11.799], [4.151, 9.986, 11.291], [4.111, 8.234, 13.442], [0.643, 4.164, 14.02], [7.057, 4.287, 8.154], [1.004, 2.697, 13.44], [2.818, 5.676, 6.016], [5.484, 4.293, 8.499], [1.074, 1.712, 10.848], [4.62, 2.615, 6.242], [8.17, 0.663, 5.572], [8.886, 5.684, 7.038], [4.011, 9.037, 9.938], [10.429, 2.353, 16.761], [3.708, 4.851, 12.207], [1.88, 10.378, 6.488], [3.28, 7.69, 10.434], [9.492, 3.165, 11.869], [0.276, 4.731, 9.037], [4.791, 5.529, 7.705], [3.506, 9.645, 12.754], [8.708, 8.509, 14.419], [1.972, 9.331, 7.721], [1.638, 6.504, 6.766], [8.424, 5.466, 12.605], [10.03, 0.608, 12.719], [4.51, 3.778, 11.288], [9.27, 1.555, 6.437], [6.573, 7.714, 5.695], [1.943, 9.324, 12.596], [0.367, 1.914, 6.16], [4.869, 4.063, 5.51], [9.679, 4.329, 14.704], [4.868, 2.918, 7.844], [9.285, 6.987, 6.156], [3.149, 9.836, 8.713], [5.808, 3.118, 11.954], [9.59, 3.572, 8.482], [6.321, 9.27, 5.222], [4.758, 1.052, 14.974], [9.541, 9.507, 8.064], [3.519, 2.626, 10.611], [3.066, 2.214, 5.922], [1.522, 3.891, 9.566], [0.346, 6.641, 5.764], [5.072, 4.423, 19.785], [8.407, 4.331, 19.768], [10.152, 0.379, 20.153], [3.149, 0.697, 22.346], [10.188, 3.258, 20.092], [8.399, 9.788, 21.867], [4.884, 9.452, 19.717], [6.648, 7.384, 23.88], [10.368, 1.859, 18.585], [1.828, 2.735, 18.813], [8.392, 5.567, 18.083], [6.611, 1.734, 18.649], [10.149, 5.944, 22.357], [3.145, 4.57, 23.831], [8.402, 3.28, 23.453], [6.652, 8.384, 19.714], [4.9, 8.531, 23.451], [4.809, 8.084, 18.013], [1.4, 7.06, 22.065], [4.898, 1.815, 22.06], [4.899, 7.063, 22.062], [3.147, 9.821, 23.814], [6.683, 0.36, 20.263], [8.371, 9.538, 19.623], [0.238, 9.829, 15.826], [1.321, 0.269, 18.104], [1.301, 7.336, 14.158], [1.278, 8.324, 17.907], [10.147, 7.383, 23.88], [3.149, 5.944, 22.357], [3.109, 0.336, 20.092], [1.316, 4.414, 19.809], [5.789, 10.348, 15.501], [10.139, 8.362, 19.846], [6.648, 5.947, 22.354], [3.284, 1.365, 18.078], [10.153, 2.13, 23.874], [4.5, 2.769, 18.837], [8.399, 8.534, 23.452], [3.062, 8.249, 19.855], [8.404, 4.539, 21.874], [1.403, 1.814, 22.055], [1.394, 9.786, 21.867], [8.458, 8.153, 17.954], [6.651, 9.826, 23.823], [3.216, 5.436, 20.136], [4.904, 9.787, 21.868], [10.154, 4.572, 23.831], [1.358, 9.479, 19.819], [3.149, 2.127, 23.88], [6.686, 3.188, 20.094], [4.898, 5.514, 18.037], [4.894, 4.536, 21.874], [4.898, 3.28, 23.455], [10.093, 5.735, 20.142], [6.649, 4.573, 23.825], [3.184, 6.807, 18.365], [6.702, 6.997, 18.114], [10.073, 6.9, 18.308], [1.396, 5.74, 18.326], [8.398, 7.063, 22.063], [10.151, 0.695, 22.347], [6.649, 2.133, 23.876], [1.399, 8.53, 23.451], [6.649, 0.698, 22.348], [3.151, 7.38, 23.883], [10.148, 9.824, 23.822], [8.4, 1.814, 22.06], [3.853, 1.814, 16.18], [1.745, 4.865, 15.004], [1.402, 3.279, 23.453], [1.399, 4.535, 21.872], [0.148, 9.342, 13.738], [3.83, 0.324, 13.852], [6.466, 2.829, 17.002], [7.373, 3.114, 13.289], [5.043, 0.313, 18.27], [8.17, 1.559, 14.909], [8.136, 0.285, 18.007], [8.491, 2.766, 18.453], [5.154, 3.932, 15.869], [10.463, 6.564, 16.254], [6.544, 7.227, 16.117], [6.671, 5.729, 20.11], [8.409, 6.35, 14.706], [0.58, 5.133, 12.636], [7.035, 4.593, 14.991], [2.968, 9.76, 16.478], [8.051, 10.149, 15.738], [2.704, 6.756, 12.254], [4.618, 8.422, 15.63], [8.57, 3.151, 16.213]]}, "structure_after_r2SCAN": {"cell_angstrom": [10.5, 10.5, 29.0], "elements": "O O Si O O O O O O Si Si O Si Si Si O O O Si O O O Si O O O Si Si O O Si O O O Si O Si O O Si O O O O O Si O Si O Si Si O O Si Si Si O O O O O Si O O O O Si Si O O O O Hf Hf O Hf O O Hf O Hf O O Hf Hf O Hf O Hf O O O O O O Hf O O O O O Hf O Hf O O Hf Hf O O Hf O O O O O O O O O Hf O O O O Hf O O Hf Hf Hf O O Hf O Hf Hf O O O O O Hf O Tm O O Gd O O O O Gd O O O Tm O O O Tm Gd Gd Tm", "tags": "10000100011111010100010000011110100100011101110110011100100100010010101011121212111122212122221111112211112121212221212212112212111122222222112211111111111111111111", "positions_angstrom": [[5.095, 4.567, 10.006], [2.27, 1.735, 8.307], [4.449, 5.534, 6.11], [8.019, 7.15, 5.117], [8.524, 3.012, 6.341], [9.998, 5.393, 10.254], [5.318, 6.712, 5.369], [0.569, 9.319, 8.557], [6.514, 10.289, 7.607], [2.159, 2.372, 9.792], [1.493, 9.295, 16.572], [5.594, 8.723, 9.45], [0.196, 1.732, 12.035], [1.495, 6.162, 15.234], [6.81, 8.898, 8.425], [2.925, 6.541, 16.03], [5.598, 1.404, 5.744], [8.32, 9.034, 9.062], [6.651, 0.181, 6.009], [6.735, 7.722, 7.315], [9.37, 0.597, 7.761], [5.564, 2.069, 14.157], [8.494, 4.187, 7.454], [1.124, 5.967, 8.233], [9.398, 8.479, 6.808], [2.342, 7.92, 7.086], [1.857, 1.486, 6.719], [9.725, 4.669, 11.676], [4.173, 9.898, 11.212], [4.124, 8.009, 13.235], [0.704, 3.88, 13.864], [7.057, 4.287, 8.154], [1.043, 2.41, 13.294], [2.818, 5.676, 6.016], [5.484, 4.293, 8.499], [1.119, 1.539, 10.728], [4.62, 2.615, 6.242], [8.17, 0.663, 5.572], [8.886, 5.684, 7.038], [4.023, 8.972, 9.858], [10.52, 2.167, 16.542], [3.902, 4.642, 12.321], [1.88, 10.378, 6.488], [3.326, 7.585, 10.294], [9.561, 2.982, 11.68], [0.298, 4.707, 9.0], [4.791, 5.529, 7.705], [3.502, 9.435, 12.605], [8.722, 8.23, 14.178], [1.972, 9.331, 7.721], [1.638, 6.504, 6.766], [8.464, 5.242, 12.474], [9.971, 0.405, 12.515], [4.605, 3.63, 11.253], [9.27, 1.555, 6.437], [6.573, 7.714, 5.695], [1.949, 9.128, 12.39], [0.367, 1.914, 6.16], [4.869, 4.063, 5.51], [9.733, 4.055, 14.515], [4.868, 2.918, 7.844], [9.285, 6.987, 6.156], [3.149, 9.836, 8.713], [5.942, 2.887, 11.702], [9.59, 3.572, 8.482], [6.321, 9.27, 5.222], [4.815, 0.796, 14.765], [9.541, 9.507, 8.064], [3.524, 2.563, 10.608], [3.066, 2.214, 5.922], [1.517, 3.86, 9.601], [0.346, 6.641, 5.764], [5.157, 3.976, 19.451], [8.489, 3.883, 19.447], [10.21, -0.034, 19.839], [3.234, 0.247, 22.002], [10.289, 2.876, 19.766], [8.484, 9.339, 21.524], [4.955, 9.03, 19.396], [6.733, 6.934, 23.537], [10.483, 1.491, 18.291], [1.949, 2.346, 18.537], [8.496, 5.088, 17.736], [6.65, 1.339, 18.353], [10.234, 5.494, 22.014], [3.23, 4.12, 23.487], [8.487, 2.83, 23.11], [6.726, 7.977, 19.44], [4.985, 8.082, 23.108], [4.912, 7.654, 17.771], [1.485, 6.611, 21.721], [4.982, 1.365, 21.717], [4.984, 6.613, 21.719], [3.232, 9.371, 23.47], [6.768, -0.048, 19.95], [8.438, 9.124, 19.312], [0.351, 9.542, 15.509], [1.359, -0.08, 17.828], [1.356, 7.077, 13.922], [1.287, 7.992, 17.59], [10.232, 6.933, 23.536], [3.234, 5.494, 22.014], [3.187, -0.105, 19.778], [1.41, 4.022, 19.473], [5.858, 10.09, 15.248], [10.222, 7.948, 19.56], [6.733, 5.497, 22.011], [3.355, 0.939, 17.804], [10.238, 1.68, 23.53], [4.574, 2.262, 18.695], [8.484, 8.084, 23.109], [3.107, 7.835, 19.525], [8.489, 4.089, 21.531], [1.488, 1.364, 21.712], [1.479, 9.336, 21.523], [8.519, 7.693, 17.726], [6.736, 9.376, 23.48], [3.305, 5.012, 19.824], [4.989, 9.337, 21.524], [10.239, 4.123, 23.488], [1.411, 9.068, 19.49], [3.234, 1.677, 23.537], [6.773, 2.786, 19.811], [4.934, 5.092, 17.724], [4.98, 4.087, 21.531], [4.983, 2.83, 23.112], [10.167, 5.318, 19.826], [6.734, 4.123, 23.482], [3.282, 6.392, 18.075], [6.78, 6.585, 17.865], [10.15, 6.499, 18.024], [1.484, 5.382, 18.028], [8.482, 6.613, 21.72], [10.236, 0.245, 22.004], [6.734, 1.683, 23.533], [1.484, 8.08, 23.108], [6.734, 0.248, 22.005], [3.236, 6.931, 23.54], [10.233, 9.374, 23.479], [8.485, 1.364, 21.717], [3.955, 1.548, 15.989], [1.819, 4.58, 14.826], [1.487, 2.829, 23.11], [1.484, 4.085, 21.529], [0.13, 9.062, 13.427], [3.789, 0.056, 13.756], [6.472, 2.642, 16.865], [7.506, 2.786, 13.06], [5.128, -0.116, 17.965], [8.219, 1.314, 14.775], [8.126, -0.175, 17.688], [8.554, 2.254, 18.228], [5.177, 3.723, 15.554], [10.528, 6.27, 15.994], [6.61, 6.857, 15.874], [6.757, 5.306, 19.761], [8.43, 6.082, 14.511], [0.657, 4.862, 12.493], [7.12, 4.27, 14.759], [3.069, 9.483, 16.336], [8.072, 9.879, 15.467], [2.772, 6.502, 12.055], [4.717, 8.133, 15.394], [8.6, 2.944, 16.055]]}, "notes_on_the_results": {"known_limit": "Where our DFT code holds a lanthanide's 4f shell in the core, it uses pslibrary's PAW files with an added f projector. That projector was set by agreement with VASP, so a repeat in VASP isn't wholly independent. "}, "run_times": ["melt and quench of 2 cells with the learned potential PET-MAD, 64 runs (164 atoms): 3,252 to 5,712 s each on 4 vCPUs (AMD EPYC, Intel Xeon).", "r²SCAN relaxation in VASP, 128 runs (164 atoms): 1,380 to 11,804 s each on 16 vCPUs (AMD EPYC, Intel Xeon).", "HSE06 single point in VASP, 4 runs (164 atoms): 1,364 to 2,276 s each on 16 vCPUs (AMD EPYC)."]}